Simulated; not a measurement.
{"series": "Cu(hfac)* → Cu* + hfac* (hfac is hexafluoroacetylacetonate, C5HO2F6), on the clean faces of conductors", "what_changes": "the face", "about": "These values are gathered from the members' own records, and the series may have further members that aren't given here. A pair of members is compared in the methods that have both. The methods disagree on it if two put it in opposite orders, each by more than any stated margin, and it's otherwise too close to tell if one is within that margin. Signs are counted likewise. A percentage is null where the mean size is within the margin. Agreement between methods doesn't show that they're right.", "quantities": [{"quantity": "the reaction's energy, in eV", "methods_and_checks": ["Plane-wave PAW DFT. rev-vdW-DF2 made the structures and vibrations, from starts that learned potentials proposed, and r²SCAN+rVV10, optB88-vdW and RPBE are single points on those structures. optB88-vdW is close kin to rev-vdW-DF2, so their agreement shows little, and RPBE has no dispersion, so it binds large fragments too weakly. A star marks what is adsorbed. Each fragment is alone in its cell on a clean face, where a film that grows is crowded and rough. Energies are electronic, with no zero-point energy unless they say so. Against 9 binding energies of H, O and small molecules on Ru, Rh and Ir, derived from measurements, the mean absolute error was 0.33 eV (29% of the mean size) in rev-vdW-DF2, 0.49 (43%) in r²SCAN+rVV10, 0.33 (29%) in optB88-vdW and 0.29 (25%) in RPBE. In rev-vdW-DF2, all of them were too strong. RPBE's error is mostly that of NH₃ and two alkanes, which it binds too weakly or not at all. In rev-vdW-DF2, 7 differences between them of over 0.2 eV (0.61 on average) were 25% off, and 100% had the right sign. So rev-vdW-DF2 missed our pass mark (0.2 eV and 25%, with differences under 50% off and 85% right in sign). Trends between faces are barely tested. No measured case had a halogen, a precursor or a large ligand, or was on Mo or a compound. In all 26 whole reactions that were checked against tabulated enthalpies (of metal halides, carbonyls and RuO₄), all four methods put the way from the gaseous precursor to the film too far uphill, by a mean 1.6 to 1.9 eV a molecule (47% to 57% of the mean size). Their spread doesn't show this error, and how it's shared among the steps is unknown."], "members": [{"member": "Cu(111)", "rev-vdW-DF2": 0.62, "r²SCAN+rVV10": 0.56, "optB88-vdW": 0.59, "RPBE": 1.07}, {"member": "η₂-CuAl(001)", "rev-vdW-DF2": 0.12, "r²SCAN+rVV10": 0.44, "optB88-vdW": 0.05, "RPBE": 0.01}, {"member": "θ-CuAl₂(001)", "note": "Cu* moves distant atoms of the slab by up to 0.63 Å, so its energy may include a change of the face itself. hfac* moves an atom of the slab by 0.89 Å, so it doesn't simply lie on the face as that was cut.", "rev-vdW-DF2": -0.27, "r²SCAN+rVV10": -0.16, "optB88-vdW": -0.4, "RPBE": -0.18}, {"member": "θ-CuAl₂(101)", "note": "hfac* moves an atom of the slab by 0.81 Å, so it doesn't simply lie on the face as that was cut.", "rev-vdW-DF2": -0.09, "r²SCAN+rVV10": -0.02, "optB88-vdW": -0.14, "RPBE": 0.24}], "agreement": {"margin": 0.05, "all methods but RPBE": {"on_each_member's_sign": {"agree": 2, "disagree": 0, "too_close_to_tell": 2}, "on_each_pair's_order": {"agree": 6, "disagree": 0}}, "all methods": {"on_each_member's_sign": {"agree": 2, "disagree": 1, "too_close_to_tell": 1}, "on_each_pair's_order": {"agree": 5, "disagree": 1}}, "r²SCAN+rVV10 against rev-vdW-DF2": {"on_each_member's_sign": {"agree": 3, "disagree": 0, "too_close_to_tell": 1}, "on_each_pair's_order": {"agree": 6, "disagree": 0}, "mean_difference": 0.11, "mean_absolute_difference_as_percent_of_the_mean_size": 50.9, "mean_absolute_difference_in_changes_between_members_as_percent_of_their_mean_size": 41.0}, "optB88-vdW against rev-vdW-DF2": {"on_each_member's_sign": {"agree": 3, "disagree": 0, "too_close_to_tell": 1}, "on_each_pair's_order": {"agree": 6, "disagree": 0}, "mean_difference": -0.07, "mean_absolute_difference_as_percent_of_the_mean_size": 25.5, "mean_absolute_difference_in_changes_between_members_as_percent_of_their_mean_size": 11.1}, "RPBE against rev-vdW-DF2": {"on_each_member's_sign": {"agree": 2, "disagree": 1, "too_close_to_tell": 1}, "on_each_pair's_order": {"agree": 5, "disagree": 1}, "mean_difference": 0.19, "mean_absolute_difference_as_percent_of_the_mean_size": 89.1, "mean_absolute_difference_in_changes_between_members_as_percent_of_their_mean_size": 66.7}}}, {"quantity": "the barrier, as the rise from the reactants to the highest of them, the top and the products, in eV", "methods_and_checks": ["Plane-wave PAW DFT. rev-vdW-DF2 made the structures and vibrations, from starts that learned potentials proposed, and r²SCAN+rVV10, optB88-vdW and RPBE are single points on those structures. optB88-vdW is close kin to rev-vdW-DF2, so their agreement shows little, and RPBE has no dispersion, so it binds large fragments too weakly. A star marks what is adsorbed. Each fragment is alone in its cell on a clean face, where a film that grows is crowded and rough. Energies are electronic, with no zero-point energy unless they say so. Against 15 barriers of small molecules on Ru, Rh, Ir and NiAl, derived from measurements (three are those of functionals that match molecular beams, one of them RPBE), the mean absolute error was 0.41 eV (46% of the mean size) in rev-vdW-DF2, 0.50 (55%) in r²SCAN+rVV10, 0.35 (39%) in optB88-vdW and 0.16 (18%) in RPBE. On average rev-vdW-DF2 put the 7 from the gas 0.56 eV (77%) too low, the 5 splittings on the surface 0.29 eV (31%) too low and the 3 recombinations 0.28 eV (22%) too high. In rev-vdW-DF2, 29 differences between them of over 0.2 eV (0.87 on average) were 58% off, and 86% had the right sign. So rev-vdW-DF2 missed our pass mark (0.2 eV and 25%, with differences under 50% off and 85% right in sign). RPBE met it. Trends between faces are barely tested. No measured case had a halogen, a precursor or a large ligand, or was on Mo or a silicide. In all 26 whole reactions that were checked against tabulated enthalpies (of metal halides, carbonyls and RuO₄), all four methods put the way from the gaseous precursor to the film too far uphill, by a mean 1.6 to 1.9 eV a molecule (47% to 57% of the mean size). Their spread doesn't show this error, and how it's shared among the steps is unknown."], "members": [{"member": "Cu(111)", "rev-vdW-DF2": 0.69, "r²SCAN+rVV10": 0.67, "optB88-vdW": 0.63, "RPBE": 1.07}, {"member": "η₂-CuAl(001)", "rev-vdW-DF2": 0.83, "r²SCAN+rVV10": 1.15, "optB88-vdW": 0.77, "RPBE": 0.69}, {"member": "θ-CuAl₂(001)", "note": "Cu* moves distant atoms of the slab by up to 0.63 Å, so its energy may include a change of the face itself. hfac* moves an atom of the slab by 0.89 Å, so it doesn't simply lie on the face as that was cut. The top moves an atom of the slab by 0.9 Å, so it doesn't simply lie on the face as that was cut. ", "rev-vdW-DF2": 0.31, "r²SCAN+rVV10": 0.53, "optB88-vdW": 0.19, "RPBE": 0.36}, {"member": "θ-CuAl₂(101)", "note": "hfac* moves an atom of the slab by 0.81 Å, so it doesn't simply lie on the face as that was cut. On a rigid slab the saddle has no imaginary mode, so its lowest one is left out of the rates. The top moves an atom of the slab by 0.97 Å, so it doesn't simply lie on the face as that was cut. ", "rev-vdW-DF2": 0.52, "r²SCAN+rVV10": 0.84, "optB88-vdW": 0.47, "RPBE": 0.24}], "agreement": {"margin": 0.05, "all methods but RPBE": {"on_each_member's_sign": {"agree": 4, "disagree": 0}, "on_each_pair's_order": {"agree": 5, "disagree": 1}}, "all methods": {"on_each_member's_sign": {"agree": 4, "disagree": 0}, "on_each_pair's_order": {"agree": 3, "disagree": 3}}, "r²SCAN+rVV10 against rev-vdW-DF2": {"on_each_member's_sign": {"agree": 4, "disagree": 0}, "on_each_pair's_order": {"agree": 5, "disagree": 1}, "mean_difference": 0.21, "mean_absolute_difference_as_percent_of_the_mean_size": 37.4, "mean_absolute_difference_in_changes_between_members_as_percent_of_their_mean_size": 64.7}, "optB88-vdW against rev-vdW-DF2": {"on_each_member's_sign": {"agree": 4, "disagree": 0}, "on_each_pair's_order": {"agree": 6, "disagree": 0}, "mean_difference": -0.0725, "mean_absolute_difference_as_percent_of_the_mean_size": 12.3, "mean_absolute_difference_in_changes_between_members_as_percent_of_their_mean_size": 12.1}, "RPBE against rev-vdW-DF2": {"on_each_member's_sign": {"agree": 4, "disagree": 0}, "on_each_pair's_order": {"agree": 4, "disagree": 2}, "mean_difference": 0.0025, "mean_absolute_difference_as_percent_of_the_mean_size": 36.2, "mean_absolute_difference_in_changes_between_members_as_percent_of_their_mean_size": 125.4}}}]}